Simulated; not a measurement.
{"formula": "Ca4P6O19", "space_group": "P-1", "property": "point defect", "of": {"defect": "C on O's site", "site": ["O", "2i", 0.3902, 0.7255, 0.7181]}, "method": {"name": "DD-RSH-CAM supercell at one k-point, with the atoms held where r²SCAN left them after a search in PBEsol, and corrected for its size", "program": "VASP 6.6.1, with our DFT code for the band gap and the permittivities, and pydefect 0.10.1 for the correction", "known_error": "Four deep acceptors' levels were 0.4 to 1.2 eV deeper than measured."}, "notes": ["Charges from +2 to −2 were calculated, in a supercell of 116 atoms whose images lie 11.3 Å apart. There, at one mean-value k-point, away from Γ, VASP relaxed 20 defect structures with PBEsol, and then, with r²SCAN, the best at each charge that the defect held. A relaxation stops, often at its first step in the second functional, once it is predicted to gain under 4 meV more in the first or 8 meV in the second, and that gain is counted. One that runs out of steps may have up to 50 meV left. The size correction (after Kumagai and Oba) uses a static permittivity of 6.1 to 10.7 by axis. Of three sites it is on the one that is lowest at a charge of −2, by 3.37 and 4.20 eV in PBEsol. Its other charges were started only there, and on another site its levels may differ. Of the 19 sites that O has, only three were calculated.", "Each charge's spin was chosen at a k-point that splits degenerate levels, and in PBEsol unless another came close there, so a higher one may be the true one. Only the nearest neighbours are listed, so longer bonds may be left out.", "In our tests on nine oxides of Zn, Cd or main-group metals, DD-RSH-CAM's gap was always wider than the measured one, by 0.7 eV on average. So this gap may be too wide, and levels may lie nearer one edge or both than is given.", "The remaining notes are on the crystal's structure and ground state.", "The gap in r²SCAN is typically 20 to 30% too narrow, by our tests."], "caution": "Some of these results are doubtful; see the notes after them.", "structure": {"cell": {"a": 6.872, "b": 9.173, "c": 12.82, "alpha": 109.59, "beta": 99.91, "gamma": 91.63}, "sites": [["Ca", "2i", 0.0264, 0.1837, 0.1478], ["Ca", "2i", 0.0986, 0.6484, 0.3338], ["Ca", "2i", 0.1878, 0.0094, 0.6348], ["Ca", "2i", 0.3537, 0.8716, 0.1223], ["P", "2i", 0.125, 0.1875, 0.88], ["P", "2i", 0.2049, 0.6307, 0.6212], ["P", "2i", 0.2728, 0.0526, 0.3754], ["P", "2i", 0.2857, 0.4621, 0.0923], ["P", "2i", 0.3733, 0.3314, 0.5833], ["P", "2i", 0.465, 0.759, 0.8496], ["O", "2i", 0.0023, 0.1172, 0.9436], ["O", "2i", 0.0061, 0.7753, 0.2126], ["O", "2i", 0.0496, 0.5941, 0.6795], ["O", "2i", 0.1113, 0.0958, 0.2973], ["O", "2i", 0.1286, 0.4324, 0.1523], ["O", "2i", 0.1601, 0.7245, 0.5462], ["O", "2i", 0.1792, 0.9681, 0.4417], ["O", "2i", 0.2197, 0.2677, 0.6307], ["O", "2i", 0.2404, 0.35, 0.9652], ["O", "2i", 0.2891, 0.0892, 0.8369], ["O", "2i", 0.2887, 0.477, 0.5504], ["O", "2i", 0.3066, 0.8138, 0.9163], ["O", "2i", 0.3355, 0.6204, 0.0943], ["O", "2i", 0.3502, 0.1336, 0.1202], ["O", "2i", 0.3892, 0.2156, 0.4635], ["O", "2i", 0.3902, 0.7255, 0.7181], ["O", "2i", 0.4241, 0.6185, 0.3492], ["O", "2i", 0.4378, 0.9725, 0.3201], ["O", "2i", 0.4901, 0.4047, 0.1422]], "relaxed_in": "r²SCAN", "starting_structure": "a calculated one from the Materials Project"}, "values": {"host_band_gap_eV": 10.13, "stable_charges": [2, 1, 0, -1, -2], "transition_levels": [{"charges": "+2/+1", "above_valence_band_eV": 4.08, "below_conduction_band_eV": 6.05}, {"charges": "+1/0", "above_valence_band_eV": 4.5, "below_conduction_band_eV": 5.63}, {"charges": "0/-1", "above_valence_band_eV": 4.92, "below_conduction_band_eV": 5.21}, {"charges": "-1/-2", "above_valence_band_eV": 6.46, "below_conduction_band_eV": 3.67}]}, "ground_state": {"method": "r²SCAN", "program": "our DFT code", "energy_above_hull_meV_per_atom": 1, "magnetic_order": "none"}, "notes_on_the_results": {"notes": ["VASP then ran DD-RSH-CAM on five of the defect's structures and on the perfect cell, with the atoms held. Those are the states that were stable in r²SCAN or might become so, and the hybrid hasn't tested any other charge. The valence-band top is the perfect cell's highest level, moved by r²SCAN's step from its k-point to the true top, and the gap of 10.1 eV is DD-RSH-CAM's by our DFT code. DD-RSH-CAM's share of exact exchange falls from 100% at short range to 39% at long range, which is the inverse of the crystal's electronic permittivity, and is half way between at 0.3 Å.", "As the Fermi level rises through the gap, the defect's charge goes from +2 to +1, then 0, then −1, then −2. (+2/+1) lies 4.08 eV above the valence-band top and 6.05 eV below the conduction-band bottom. (+1/0) lies 4.50 eV above the valence-band top and 5.63 eV below the conduction-band bottom. (0/−1) lies 4.92 eV above the valence-band top and 5.21 eV below the conduction-band bottom. (−1/−2) lies 6.46 eV above the valence-band top and 3.67 eV below the conduction-band bottom.", "Counting from the valence-band top, the study from r²SCAN's energies, in HSE06's gap of 7.4 eV, has (+2/+1) at 2.25 eV; (+1/0) at 2.64 eV; (0/−1) at 2.98 eV; (−1/−2) at 4.50 eV. That puts (+2/+1) 5.18 eV, (+1/0) 4.80 eV, (0/−1) 4.46 eV and (−1/−2) 2.93 eV below HSE06's conduction-band bottom.", "At a charge of −2, it has 2 P at 1.64 Å, where O had 2 P at 1.60 Å, and lies 0.6 Å off the site. At a charge of −1, with one unpaired electron and 69% of the atoms' spin on one C, it has 2 P at 1.69 Å, where O had 2 P at 1.60 Å, and lies 0.5 Å off the site. At a charge of 0, with two unpaired electrons and 75% of the atoms' spin on one C, it has 2 P at 1.73 Å, where O had 2 P at 1.60 Å. At a charge of +1, with one unpaired electron and 86% of the atoms' spin on one C and one O, it has 1 O at 1.32 Å and 2 P at 1.76 Å, where O had 2 P at 1.60 Å, and lies 0.7 Å off the site, and 2 P atoms have moved 1.1 Å off their sites. At a charge of +2, it has 1 O at 1.23 Å, where O had 2 P at 1.60 Å (of which 2 P are now 1.85 Å away), and lies 0.7 Å off the site, and 2 P atoms have moved 1.0 to 1.2 Å off their sites.", "At a charge of +2, DD-RSH-CAM leaves a force of 1.6 eV/Å, net of any in the perfect cell, on an atom, so that state might gain up to some tenths of an eV by relaxing."]}, "run_times": {"this_property": ["Our DFT code, r²SCAN DFPT permittivity and Born charges with their ground state (58 atoms, 18 k-points, further k-points of its own for the field's response): 59 s on 16 vCPUs (AMD EPYC).", "Our DFT code, RPA@r²SCAN dielectric matrix at one q-point with its ground state (58 atoms, 2 k-points, 3,115 empty bands, 100 eV screening cutoff): 5.0 min on 16 vCPUs (AMD EPYC).", "Our DFT code, DD-RSH-CAM single point (58 atoms, 12 k-points): 5.5 min on 32 vCPUs (AMD EPYC).", "Our DFT code, DD-RSH-CAM's screened stand-in single point with band energies (58 atoms, 12 k-points, bands at 1 k-point): 4.0 min on 32 vCPUs (AMD EPYC).", "Our DFT code, r²SCAN single point (58 atoms, 18 k-points): 13 s on 16 vCPUs (AMD EPYC).", "Our DFT code, HSE06 single point with band energies (58 atoms, 12 k-points, bands at 1 k-point): 4.4 min on 32 vCPUs (AMD EPYC).", "Our DFT code, r²SCAN single point with band energies (58 atoms, 36 k-points, bands at 4 k-points): 26 s on 16 vCPUs (AMD EPYC).", "Our DFT code, r²SCAN DFPT Γ-point phonons, permittivity and Born charges with their ground state (58 atoms, 18 k-points, further k-points of its own for the field's response): 5.6 min on 16 vCPUs (AMD EPYC).", "pydefect, finite-size charge corrections, 24 runs: 2 to 3 s each on 4 vCPUs, summing to 55 s.", "Its runs, timed or not, include those on the perfect crystal, and the semilocal search for the defect's structures."]}}